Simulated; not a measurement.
{"reaction": "Al(NH2)2(NMe2) → Al(NH2)2 + NMe2", "what": "Loss of NMe2 from diamido(dimethylamido)aluminium as a radical, in the gas", "ligands": {"NH2": "amido", "NMe2": "dimethylamido"}, "about": "Each species is calculated as one uncharged molecule in vacuum, in its lowest form found, whatever its form in a real solid, liquid or vapour. Molecules are chosen to fill series, and some have never been made.", "series": ["Loss of NMe2 from M(NH2)2(NMe2) as a radical, in the gas", "Loss of X from Al(NH2)2X as a radical, in the gas", "Loss of NMe2 from Al(NMe2)Z2 as a radical, in the gas", "Loss of NMe2 from Al(NMe2)ₙ(NH2)₃₋ₙ as a radical, in the gas"], "method": {"program": "The DFT code, in Gaussian basis sets, with all electrons and scalar relativity (X2C).", "structures": "Shapes, conformers and spins were searched with the learned potential OrbMol-v2. The lowest few of each spin were then relaxed in PBE0-D3(BJ), which also gave the harmonic vibrations. That used x2c-TZVPPall on C and H, and the energies' basis on other atoms.", "energies": "Single points on those structures, each with a search for lower electronic states, in x2c-TZVPPall (quadruple zeta from K on) with added diffuse functions, and with no counterpoise correction. Open shells are unrestricted, and so is a singlet where that lowers it. Each species has the spin that is lowest in ωB97M-V, which is the main method. ωB97M(2) is a double hybrid.", "CCSD(T)": "On restricted Hartree–Fock orbitals, in x2c-TZVPPall, plus MP2's change on going to x2c-QZVPPall with added diffuse functions. Hf to Hg instead have cc-pwCVTZ-PP and cc-pwCVQZ-PP, with core potentials. The valence is correlated, with any shells just under it, and the rest is frozen. It isn't extrapolated to a complete basis.", "thermal_terms": "An ideal gas at 1 bar, of rigid rotors with PBE0-D3(BJ)'s unscaled harmonic vibrations. The entropy of modes under about 100 cm⁻¹ is damped by Grimme's formula. Only one conformer counts, so entropies and free energies of floppy molecules are rough. All the methods share these terms, and the spin–orbit shift.", "charges_and_bond_orders": "Intrinsic charges and spin populations come from the DFT code's own form of intrinsic atomic orbitals, and bond orders are Wiberg–Mayer indices in similar orbitals.", "spin_orbit_coupling": "Only degenerate radicals' first-order lowering is counted, from their PBE0 orbitals, or for a free atom from the DFT code's built-in PBE atom."}, "check_against_measurements": "This reaction counts as unchecked, as the check had too few cases like it. On 36 measured main-group bond enthalpies (nearly all to H, halogens or alkyls, and none of them to Ga or In), ωB97M-V is off by a mean of 10 kJ/mol (3.1%), and passes the marks that were set beforehand.", "check_of_the_search": "Of 139 random reactions that were searched again, with 2.5 times the effort and other random starts, 0 of 263 species and 2 of 32 saddles came out over 4 kJ/mol lower. The largest fall in a barrier was 41 kJ/mol (13%). The reaction enthalpies moved by a mean of 0.1 kJ/mol (0.04%). That leaves out 1 whose repeat hadn't ended.", "products_less_reactants": {"enthalpy_at_298_K_kJ_per_mol": {"ωB97M-V": 395.5, "PBE0-D3(BJ)": 363.9, "r²SCAN-D4": 354.8, "ωB97M(2)": 388.8, "CCSD(T)": 389.7}, "agreement": "The 5 values agree on its sign. They span 41 kJ/mol, or 10% of ωB97M-V's.", "its_parts_kJ_per_mol": {"ωB97M-V electronic energy": 408.5, "spin–orbit shift": 0.0, "PBE0-D3(BJ) zero-point energy": -15.7, "heating to 298 K": 2.7}, "PBE0-D3(BJ)_entropy_at_298_K_J_per_mol_K": 180, "ωB97M-V_Gibbs_energy_at_1_bar_kJ_per_mol": {"298 K": 342, "500 K": 305, "700 K": 269}, "D3(BJ)_dispersion's_part_of_PBE0's_value_kJ_per_mol": 9.5}, "the_broken_bond_in_PBE0-D3(BJ)": {"ligand": "NMe2", "distances_Å": {"Al–N": 1.775}, "bond_order": 0.83, "relaxed_force_constant_N_per_m": 381, "ligand's_intrinsic_charge_e": -0.42, "ligand's_Bader_charge_e": -0.81, "electronic_energy_to_part_the_unrelaxed_fragments_kJ_per_mol": 378, "their_relaxation_afterwards_kJ_per_mol": {"the rest": -1, "the ligand": -1}}, "ceilings_on_the_rate": {"method": "A rough ceiling, as no path was searched: the equilibrium constant, times the rate at which the two products would rejoin if every collision of hard spheres 5 Å across did so, and at most kT/h. A barrier to rejoining, a change of spin or the need to line up makes the real rate lower, perhaps by powers of ten. It's the forward rate alone, in the high-pressure limit, so a small molecule at a reactor's pressure can be far slower, and a surface far faster. The rates aren't checked against measurements, and an error of 10 kJ/mol changes one 8-fold at 300 °C. The methods share their entropies, whose error can be tenfold too, and isn't in the spread.", "200 °C": {"log10_of_the_rate_per_s": {"ωB97M-V": -24.3, "PBE0-D3(BJ)": -20.9, "r²SCAN-D4": -19.9, "ωB97M(2)": -23.6, "CCSD(T)": -23.7}, "spread_across_methods_in_powers_of_ten": 4.5, "in_ωB97M-V": {"set_by": "the products' parting", "ΔH_kJ_per_mol": 394, "log10_of_the_prefactor_of_exp(−ΔH/RT)_per_s": 19.2}}, "300 °C": {"log10_of_the_rate_per_s": {"ωB97M-V": -16.8, "PBE0-D3(BJ)": -13.9, "r²SCAN-D4": -13.1, "ωB97M(2)": -16.2, "CCSD(T)": -16.2}, "spread_across_methods_in_powers_of_ten": 3.7, "in_ωB97M-V": {"set_by": "the products' parting", "ΔH_kJ_per_mol": 393, "log10_of_the_prefactor_of_exp(−ΔH/RT)_per_s": 19.1}}, "400 °C": {"log10_of_the_rate_per_s": {"ωB97M-V": -11.5, "PBE0-D3(BJ)": -9.0, "r²SCAN-D4": -8.3, "ωB97M(2)": -10.9, "CCSD(T)": -11.0}, "spread_across_methods_in_powers_of_ten": 3.2, "in_ωB97M-V": {"set_by": "the products' parting", "ΔH_kJ_per_mol": 392, "log10_of_the_prefactor_of_exp(−ΔH/RT)_per_s": 19.0}}}, "species": [{"species": "Al(NH2)2(NMe2)", "name": "diamido(dimethylamido)aluminium", "formula": "C2H10AlN3", "spin": "singlet", "starts_relaxed": {"by the learned potential": 32, "by DFT, until clearly higher": 1}, "in_PBE0-D3(BJ)": {"bonds_to_the_centre": [{"ligand": "NH2", "count": 2, "distances_Å": {"Al–N": 1.771}, "bond_order": 0.89, "relaxed_force_constant_N_per_m": 384, "ligand's_intrinsic_charge_e": -0.43}, {"ligand": "NMe2", "count": 1, "distances_Å": {"Al–N": 1.775}, "bond_order": 0.83, "relaxed_force_constant_N_per_m": 381, "ligand's_intrinsic_charge_e": -0.42}], "angles_degrees": {"N–Al–N": [120]}, "centre's_charge_e": {"intrinsic": 1.27, "Bader": 2.45}, "dipole_moment_D": 0.41, "highest_filled_level_eV": -5.96, "orbital_gap_eV": 5.48, "zero_point_energy_kJ_per_mol": 349.5, "entropy_at_298_K_J_per_mol_K": 397, "strongest_harmonic_infrared_bands_[cm⁻¹,km/mol]": [[317, 240], [813, 169], [872, 166], [1033, 135], [2970, 219]], "atoms_Å": "Al 0.000 0.000 0.000; N 1.414 0.083 -1.063; H 1.607 0.813 -1.726; H 2.159 -0.592 -1.076; N -0.036 -1.172 1.327; H 0.755 -1.711 1.636; H -0.845 -1.415 1.872; C -2.469 1.241 0.660; N -1.376 1.089 -0.265; C -1.529 1.921 -1.429; H -3.431 0.954 0.211; H -2.571 2.282 1.002; H -2.321 0.622 1.548; H -1.554 2.990 -1.170; H -0.705 1.771 -2.130; H -2.461 1.699 -1.970"}}, {"species": "Al(NH2)2", "name": "diamidoaluminium", "formula": "H4AlN2", "spin": "doublet", "⟨S²⟩_in_ωB97M-V": 0.751, "starts_relaxed": {"by the learned potential": 32, "by DFT, until clearly higher": 3}, "in_PBE0-D3(BJ)": {"bonds_to_the_centre": [{"ligand": "NH2", "count": 2, "distances_Å": {"Al–N": 1.776}, "bond_order": 0.95, "relaxed_force_constant_N_per_m": 369, "ligand's_intrinsic_charge_e": -0.42}], "angles_degrees": {"N–Al–N": [119]}, "centre's_charge_e": {"intrinsic": 0.85, "Bader": 1.65}, "centre's_intrinsic_spin_population": 0.89, "dipole_moment_D": 0.72, "highest_filled_level_eV": -5.54, "orbital_gap_eV": 3.54, "zero_point_energy_kJ_per_mol": 131.0, "entropy_at_298_K_J_per_mol_K": 298, "strongest_harmonic_infrared_bands_[cm⁻¹,km/mol]": [[302, 230], [365, 75], [757, 118], [848, 138], [1548, 70]], "atoms_Å": "Al 0.000 0.000 0.000; N -0.392 -0.134 -1.727; H 0.275 -0.023 -2.472; H -1.305 -0.333 -2.107; N -1.299 -0.228 1.190; H -2.261 -0.435 0.974; H -1.173 -0.168 2.186"}}, {"species": "NMe2", "name": "dimethylaminyl radical", "formula": "C2H6N", "smiles": "C[N]C", "spin": "doublet", "⟨S²⟩_in_ωB97M-V": 0.754}], "run_times": ["search over shapes, conformers and spins, with the learned potential OrbMol-v2, 3 runs (7 to 16 atoms): 11 to 109 s each on 4 vCPUs (AMD EPYC).", "PBE0-D3(BJ) relaxations and vibrations, in the DFT code (16 atoms): 69 s on 8 vCPUs (AMD EPYC).", "single points in four functionals, with PBE0's charges and bond orders, in the DFT code (16 atoms): 50 s on 8 vCPUs (AMD EPYC).", "PBE0-D3(BJ) relaxations and vibrations, in the DFT code, 2 runs (7 to 9 atoms): 16 to 106 s each on 4 vCPUs (AMD EPYC).", "single points in four functionals, with PBE0's charges and bond orders, in the DFT code, 2 runs (7 to 9 atoms): 31 to 41 s each on 4 vCPUs (AMD EPYC).", "CCSD(T) in a triple-zeta basis, and MP2 in a quadruple-zeta one, in the DFT code (16 atoms): 90 s on 16 vCPUs (AMD EPYC).", "CCSD(T) in a triple-zeta basis, and MP2 in a quadruple-zeta one, in the DFT code, 2 runs (7 to 9 atoms): 16 to 28 s each on 8 vCPUs (AMD EPYC).", "PBE0-D3(BJ) single points of the two unrelaxed fragments, in the DFT code (7 atoms): 7 s on 4 vCPUs (AMD EPYC)."]}